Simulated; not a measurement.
{"material": "amorphous Sn₀.₈Hf₀.₂O₁.₂₂N₀.₅₂ on GaN", "family": "amorphous insulators on GaN and silicon carbide", "design": {"channel": "GaN", "host": "Sn", "guest": "Hf", "share": 0.2, "nitrogen": 0.3}, "what": "one periodic stack of amorphous Sn₀.₈Hf₀.₂O₁.₂₂N₀.₅₂ and GaN(0001), with two interfaces", "formula": "Ga120Hf9Sn36H18N146O60", "method": "Quenched from the melt with the learned potential PET-MAD, and partly relaxed in r²SCAN with the channel's inner planes held. The barriers use this stack's line-up, HSE06 edges for the channel, and dielectric-dependent PBE0 edges for the vibrating glass. The channel is two mirrored halves, whose backs are capped with hydrogen and face each other across a gap.", "check_against_measurements": {"summary": "Barriers for holes were compared with 18 photoemission values from three groups, mostly of simple oxides on GaN. A change of insulator within one group's values was 0.63 eV off, against 1.03 eV for predicting no change, but among the metal oxides alone it was hardly better than predicting no change. Barriers for electrons failed the same check (1.6 eV off, no better than no change), and oxynitrides, the interface's own dipole and the other properties are unchecked.", "properties": {"barrier for holes": {"bar": "missed, with an error in a change of 0.63 eV, where 0.5 was allowed and predicting no change gives 1.03", "least_change_taken_as_resolved": "0.65 eV"}}, "failed": {"barrier for electrons": "an error in a change of 1.63 eV, against a bar of 0.50 and 1.60 for predicting no change"}}, "caveats": ["By our own rule, a cell is partly crystallised if its cations' strongest Bragg peak is over half a perfect crystal's. Glassy ones have 0.15 to 0.4 of it, and some lie between.", "The hybrid's gaps of these glasses can miss those of real films by about 2 eV either way. Silica's is 9.9 eV against a measured 8.9 (Afanas'ev and Stesmans, 2000), and MgO's barriers on GaN are 2.3 eV for holes and 0.1 for electrons, against a measured 1.2 and 2.8 (Supardan and colleagues, 2019)."], "caution": "Some of these results are doubtful; see the notes after them.", "quench_ps": 13.8, "partly_crystallised": false, "strongest_bragg_peak_of_the_cations": 0.264, "barriers_ev": {"electrons": -0.744, "holes": 0.029}, "r2scan_gap_at_one_k_point_ev": 0.933, "largest_force_left_ev_angstrom": 0.093, "structure_from_learned_potential": {"lattice_angstrom": [[9.567, 5.524, 0.0], [-9.567, 5.524, 0.0], [0.0, 0.0, 48.662]], "sites_fractional": [["Ga", 0.9973, 0.4992, 0.5762], ["Ga", 0.1676, 0.8357, 0.5775], ["Ga", 0.9994, 0.0006, 0.577], ["Ga", 0.1663, 0.3349, 0.5772], ["Ga", 0.3305, 0.665, 0.5769], ["Ga", 0.334, 0.1677, 0.578], ["Ga", 0.4972, 0.5002, 0.5776], ["Ga", 0.6654, 0.8326, 0.5756], ["Ga", 0.4976, 0.999, 0.5749], ["Ga", 0.6645, 0.3333, 0.5754], ["Ga", 0.8332, 0.666, 0.5772], ["Ga", 0.834, 0.1685, 0.5756], ["N", 0.1641, 0.6678, 0.5633], ["N", 0.3325, 0.0015, 0.5631], ["N", 0.1663, 0.1677, 0.5639], ["N", 0.33, 0.4993, 0.5627], ["N", 0.4982, 0.8321, 0.5628], ["N", 0.4963, 0.3338, 0.5632], ["N", 0.6659, 0.6659, 0.5636], ["N", 0.8331, 0.0006, 0.5632], ["N", 0.6661, 0.1643, 0.5624], ["N", 0.8322, 0.4999, 0.5628], ["N", 0.0012, 0.8356, 0.5638], ["N", 0.9999, 0.3335, 0.563], ["Ga", 0.1666, 0.6671, 0.5237], ["Ga", 0.3327, 0.0003, 0.5234], ["Ga", 0.1669, 0.1671, 0.524], ["Ga", 0.3328, 0.4998, 0.5235], ["Ga", 0.4994, 0.8327, 0.5232], ["Ga", 0.4988, 0.3333, 0.5236], ["Ga", 0.6664, 0.6659, 0.5237], ["Ga", 0.8336, 0.0002, 0.5233], ["Ga", 0.6667, 0.1663, 0.523], ["Ga", 0.8335, 0.5002, 0.5233], ["Ga", 0.0005, 0.8337, 0.5239], ["Ga", 0.0007, 0.3337, 0.5233], ["N", 0.0, 0.5, 0.5101], ["N", 0.1667, 0.8333, 0.5101], ["N", 0.0, 0.0, 0.5101], ["N", 0.1667, 0.3333, 0.5101], ["N", 0.3333, 0.6667, 0.5101], ["N", 0.3333, 0.1667, 0.5101], ["N", 0.5, 0.5, 0.5101], ["N", 0.6667, 0.8333, 0.5101], ["N", 0.5, 0.0, 0.5101], ["N", 0.6667, 0.3333, 0.5101], ["N", 0.8333, 0.6667, 0.5101], ["N", 0.8333, 0.1667, 0.5101], ["Ga", 0.0, 0.5, 0.4698], ["Ga", 0.1667, 0.8333, 0.4698], ["Ga", 0.0, 0.0, 0.4698], ["Ga", 0.1667, 0.3333, 0.4698], ["Ga", 0.3333, 0.6667, 0.4698], ["Ga", 0.3333, 0.1667, 0.4698], ["Ga", 0.5, 0.5, 0.4698], ["Ga", 0.6667, 0.8333, 0.4698], ["Ga", 0.5, 0.0, 0.4698], ["Ga", 0.6667, 0.3333, 0.4698], ["Ga", 0.8333, 0.6667, 0.4698], ["Ga", 0.8333, 0.1667, 0.4698], ["N", 0.1667, 0.6667, 0.4567], ["N", 0.3333, 1.0, 0.4567], ["N", 0.1667, 0.1667, 0.4567], ["N", 0.3333, 0.5, 0.4567], ["N", 0.5, 0.8333, 0.4567], ["N", 0.5, 0.3333, 0.4567], ["N", 0.6667, 0.6667, 0.4567], ["N", 0.8333, 1.0, 0.4567], ["N", 0.6667, 0.1667, 0.4567], ["N", 0.8333, 0.5, 0.4567], ["N", 0.0, 0.8333, 0.4567], ["N", 1.0, 0.3333, 0.4567], ["Ga", 0.1667, 0.6667, 0.4165], ["Ga", 0.3333, 1.0, 0.4165], ["Ga", 0.1667, 0.1667, 0.4165], ["Ga", 0.3333, 0.5, 0.4165], ["Ga", 0.5, 0.8333, 0.4165], ["Ga", 0.5, 0.3333, 0.4165], ["Ga", 0.6667, 0.6667, 0.4165], ["Ga", 0.8333, 1.0, 0.4165], ["Ga", 0.6667, 0.1667, 0.4165], ["Ga", 0.8333, 0.5, 0.4165], ["Ga", 0.0, 0.8333, 0.4165], ["Ga", 1.0, 0.3333, 0.4165], ["N", 0.0, 0.5, 0.4033], ["N", 0.1667, 0.8333, 0.4033], ["N", 0.0, 0.0, 0.4033], ["N", 0.1667, 0.3333, 0.4033], ["N", 0.3333, 0.6667, 0.4033], ["N", 0.3333, 0.1667, 0.4033], ["N", 0.5, 0.5, 0.4033], ["N", 0.6667, 0.8333, 0.4033], ["N", 0.5, 0.0, 0.4033], ["N", 0.6667, 0.3333, 0.4033], ["N", 0.8333, 0.6667, 0.4033], ["N", 0.8333, 0.1667, 0.4033], ["Ga", 0.0, 0.5, 0.3631], ["Ga", 0.1667, 0.8333, 0.3631], ["Ga", 0.0, 0.0, 0.3631], ["Ga", 0.1667, 0.3333, 0.3631], ["Ga", 0.3333, 0.6667, 0.3631], ["Ga", 0.3333, 0.1667, 0.3631], ["Ga", 0.5, 0.5, 0.3631], ["Ga", 0.6667, 0.8333, 0.3631], ["Ga", 0.5, 0.0, 0.3631], ["Ga", 0.6667, 0.3333, 0.3631], ["Ga", 0.8333, 0.6667, 0.3631], ["Ga", 0.8333, 0.1667, 0.3631], ["N", 0.1667, 0.6667, 0.3499], ["N", 0.3333, 1.0, 0.3499], ["N", 0.1667, 0.1667, 0.3499], ["N", 0.3333, 0.5, 0.3499], ["N", 0.5, 0.8333, 0.3499], ["N", 0.5, 0.3333, 0.3499], ["N", 0.6667, 0.6667, 0.3499], ["N", 0.8333, 1.0, 0.3499], ["N", 0.6667, 0.1667, 0.3499], ["N", 0.8333, 0.5, 0.3499], ["N", 0.0, 0.8333, 0.3499], ["N", 1.0, 0.3333, 0.3499], ["H", 0.3333, 1.0, 0.329], ["H", 0.1667, 0.1667, 0.329], ["H", 0.3333, 0.5, 0.329], ["H", 0.5, 0.8333, 0.329], ["H", 0.6667, 0.6667, 0.329], ["H", 0.6667, 0.1667, 0.329], ["H", 0.8333, 0.5, 0.329], ["H", 0.0, 0.8333, 0.329], ["H", 1.0, 0.3333, 0.329], ["Ga", 0.9946, 0.5009, 0.9996], ["Ga", 0.1636, 0.833, 0.9987], ["Ga", 0.0027, 0.006, 0.9988], ["Ga", 0.1637, 0.335, 0.0016], ["Ga", 0.3351, 0.6677, 0.0006], ["Ga", 0.331, 0.1653, 0.9983], ["Ga", 0.5008, 0.4991, 0.9996], ["Ga", 0.669, 0.8368, 0.0005], ["Ga", 0.5007, 0.0035, 0.0015], ["Ga", 0.681, 0.3522, 0.9992], ["Ga", 0.8371, 0.6759, 0.0032], ["Ga", 0.8279, 0.1657, 0.9961], ["N", 0.1659, 0.6668, 0.0119], ["N", 0.3309, 0.9982, 0.0125], ["N", 0.1692, 0.1711, 0.013], ["N", 0.334, 0.5006, 0.0133], ["N", 0.5015, 0.8363, 0.0132], ["N", 0.5023, 0.3317, 0.0118], ["N", 0.6652, 0.6687, 0.0136], ["N", 0.8336, 0.0046, 0.0122], ["N", 0.6675, 0.1737, 0.0119], ["N", 0.8389, 0.5115, 0.0156], ["N", 0.0058, 0.8425, 0.0136], ["N", 0.9942, 0.3326, 0.0124], ["Ga", 0.166, 0.6665, 0.0528], ["Ga", 0.3326, 0.9998, 0.053], ["Ga", 0.1672, 0.1669, 0.0531], ["Ga", 0.3337, 0.4999, 0.0535], ["Ga", 0.5005, 0.8336, 0.0536], ["Ga", 0.5004, 0.3325, 0.0525], ["Ga", 0.666, 0.6667, 0.0537], ["Ga", 0.8339, 0.0015, 0.0526], ["Ga", 0.668, 0.1684, 0.0526], ["Ga", 0.8339, 0.5007, 0.0545], ["Ga", 0.0018, 0.8354, 0.0536], ["Ga", 0.9983, 0.3327, 0.0529], ["N", 0.0, 0.5, 0.0665], ["N", 0.1667, 0.8333, 0.0665], ["N", 0.0, 0.0, 0.0665], ["N", 0.1667, 0.3333, 0.0665], ["N", 0.3333, 0.6667, 0.0665], ["N", 0.3333, 0.1667, 0.0665], ["N", 0.5, 0.5, 0.0665], ["N", 0.6667, 0.8333, 0.0665], ["N", 0.5, 0.0, 0.0665], ["N", 0.6667, 0.3333, 0.0665], ["N", 0.8333, 0.6667, 0.0665], ["N", 0.8333, 0.1667, 0.0665], ["Ga", 0.0, 0.5, 0.1067], ["Ga", 0.1667, 0.8333, 0.1067], ["Ga", 0.0, 0.0, 0.1067], ["Ga", 0.1667, 0.3333, 0.1067], ["Ga", 0.3333, 0.6667, 0.1067], ["Ga", 0.3333, 0.1667, 0.1067], ["Ga", 0.5, 0.5, 0.1067], ["Ga", 0.6667, 0.8333, 0.1067], ["Ga", 0.5, 0.0, 0.1067], ["Ga", 0.6667, 0.3333, 0.1067], ["Ga", 0.8333, 0.6667, 0.1067], ["Ga", 0.8333, 0.1667, 0.1067], ["N", 0.1667, 0.6667, 0.1199], ["N", 0.3333, 1.0, 0.1199], ["N", 0.1667, 0.1667, 0.1199], ["N", 0.3333, 0.5, 0.1199], ["N", 0.5, 0.8333, 0.1199], ["N", 0.5, 0.3333, 0.1199], ["N", 0.6667, 0.6667, 0.1199], ["N", 0.8333, 1.0, 0.1199], ["N", 0.6667, 0.1667, 0.1199], ["N", 0.8333, 0.5, 0.1199], ["N", 0.0, 0.8333, 0.1199], ["N", 1.0, 0.3333, 0.1199], ["Ga", 0.1667, 0.6667, 0.1601], ["Ga", 0.3333, 1.0, 0.1601], ["Ga", 0.1667, 0.1667, 0.1601], ["Ga", 0.3333, 0.5, 0.1601], ["Ga", 0.5, 0.8333, 0.1601], ["Ga", 0.5, 0.3333, 0.1601], ["Ga", 0.6667, 0.6667, 0.1601], ["Ga", 0.8333, 1.0, 0.1601], ["Ga", 0.6667, 0.1667, 0.1601], ["Ga", 0.8333, 0.5, 0.1601], ["Ga", 0.0, 0.8333, 0.1601], ["Ga", 1.0, 0.3333, 0.1601], ["N", 0.0, 0.5, 0.1733], ["N", 0.1667, 0.8333, 0.1733], ["N", 0.0, 0.0, 0.1733], ["N", 0.1667, 0.3333, 0.1733], ["N", 0.3333, 0.6667, 0.1733], ["N", 0.3333, 0.1667, 0.1733], ["N", 0.5, 0.5, 0.1733], ["N", 0.6667, 0.8333, 0.1733], ["N", 0.5, 0.0, 0.1733], ["N", 0.6667, 0.3333, 0.1733], ["N", 0.8333, 0.6667, 0.1733], ["N", 0.8333, 0.1667, 0.1733], ["Ga", 0.0, 0.5, 0.2135], ["Ga", 0.1667, 0.8333, 0.2135], ["Ga", 0.0, 0.0, 0.2135], ["Ga", 0.1667, 0.3333, 0.2135], ["Ga", 0.3333, 0.6667, 0.2135], ["Ga", 0.3333, 0.1667, 0.2135], ["Ga", 0.5, 0.5, 0.2135], ["Ga", 0.6667, 0.8333, 0.2135], ["Ga", 0.5, 0.0, 0.2135], ["Ga", 0.6667, 0.3333, 0.2135], ["Ga", 0.8333, 0.6667, 0.2135], ["Ga", 0.8333, 0.1667, 0.2135], ["N", 0.1667, 0.6667, 0.2266], ["N", 0.3333, 1.0, 0.2266], ["N", 0.1667, 0.1667, 0.2266], ["N", 0.3333, 0.5, 0.2266], ["N", 0.5, 0.8333, 0.2266], ["N", 0.5, 0.3333, 0.2266], ["N", 0.6667, 0.6667, 0.2266], ["N", 0.8333, 1.0, 0.2266], ["N", 0.6667, 0.1667, 0.2266], ["N", 0.8333, 0.5, 0.2266], ["N", 0.0, 0.8333, 0.2266], ["N", 1.0, 0.3333, 0.2266], ["H", 0.3333, 1.0, 0.2476], ["H", 0.1667, 0.1667, 0.2476], ["H", 0.3333, 0.5, 0.2476], ["H", 0.5, 0.8333, 0.2476], ["H", 0.6667, 0.6667, 0.2476], ["H", 0.6667, 0.1667, 0.2476], ["H", 0.8333, 0.5, 0.2476], ["H", 0.0, 0.8333, 0.2476], ["H", 1.0, 0.3333, 0.2476], ["O", 0.9267, 0.9236, 0.9042], ["Sn", 0.1638, 0.6656, 0.6371], ["Sn", 0.3131, 0.469, 0.7986], ["O", 0.1566, 0.3276, 0.6158], ["Sn", 0.4898, 0.1829, 0.7405], ["Sn", 0.687, 0.2436, 0.94], ["O", 0.187, 0.8372, 0.6155], ["N", 0.2109, 0.6529, 0.7216], ["O", 0.63, 0.6375, 0.8773], ["Hf", 0.9917, 0.3298, 0.9383], ["Sn", 0.2736, 0.2755, 0.7493], ["O", 0.2975, 0.3221, 0.6613], ["O", 0.8501, 0.716, 0.9655], ["O", 0.4803, 0.5541, 0.8208], ["O", 0.3362, 0.1017, 0.8545], ["N", 0.0743, 0.1238, 0.7516], ["O", 0.1046, 0.3249, 0.8046], ["O", 0.4688, 0.4991, 0.6137], ["O", 0.1579, 0.3568, 0.963], ["Sn", 0.3394, 0.4907, 0.9425], ["Sn", 0.0929, 0.0784, 0.9284], ["O", 0.3477, 0.3004, 0.7887], ["Sn", 0.6374, 0.6881, 0.6876], ["Sn", 0.3159, 0.9991, 0.6449], ["O", 0.3525, 0.6677, 0.9624], ["N", 0.5689, 0.2086, 0.7778], ["N", 0.3301, 0.665, 0.6152], ["O", 0.2873, 0.0615, 0.7496], ["Sn", 0.7459, 0.377, 0.7923], ["N", 0.3452, 0.8385, 0.6626], ["Sn", 0.823, 0.267, 0.7301], ["N", 0.9392, 0.3747, 0.7658], ["O", 0.2541, 0.7889, 0.8559], ["N", 0.0988, 0.2086, 0.8562], ["Sn", 0.5044, 0.8363, 0.9401], ["N", 0.8116, 0.8254, 0.6661], ["Sn", 0.3905, 0.7442, 0.699], ["O", 0.8189, 0.5594, 0.8593], ["O", 0.6604, 0.8277, 0.9612], ["O", 0.7796, 0.8967, 0.862], ["Sn", 0.8254, 0.9777, 0.641], ["O", 0.9882, 0.0148, 0.6148], ["O", 0.6147, 0.8156, 0.7845], ["Sn", 0.8591, 0.6201, 0.7566], ["Hf", 0.9637, 0.6651, 0.9392], ["O", 0.1839, 0.4955, 0.9171], ["O", 0.6628, 0.0042, 0.6543], ["Sn", 0.0621, 0.0545, 0.8305], ["O", 0.5027, 0.6666, 0.9196], ["O", 0.0097, 0.4942, 0.6137], ["N", 0.4657, 0.6682, 0.6667], ["O", 0.2635, 0.4519, 0.7573], ["O", 0.1463, 0.8169, 0.9589], ["O", 0.3363, 0.6036, 0.8727], ["N", 0.7727, 0.4308, 0.9613], ["Sn", 0.0851, 0.9433, 0.7631], ["Sn", 0.9591, 0.1848, 0.7753], ["O", 0.2917, 0.1205, 0.9613], ["Sn", 0.7184, 0.8781, 0.7493], ["O", 0.7958, 0.6464, 0.9156], ["O", 0.9807, 0.1605, 0.6569], ["O", 0.8318, 0.3453, 0.8256], ["O", 0.8057, 0.1741, 0.8654], ["Hf", 0.4172, 0.2396, 0.8884], ["Sn", 0.3263, 0.9865, 0.9391], ["O", 0.8503, 0.6733, 0.6134], ["N", 0.8717, 0.8122, 0.7506], ["O", 0.2964, 0.1312, 0.615], ["Hf", 0.3388, 0.4912, 0.6416], ["Sn", 0.1739, 0.6304, 0.8868], ["N", 0.7866, 0.0866, 0.7497], ["O", 0.6113, 0.3317, 0.8751], ["O", 0.4914, 0.9969, 0.6137], ["Sn", 0.8144, 0.3797, 0.8703], ["O", 0.8337, 0.1813, 0.6144], ["Sn", 0.8606, 0.6796, 0.6529], ["N", 0.2381, 0.0461, 0.9073], ["Hf", 0.9741, 0.2839, 0.8384], ["Hf", 0.5945, 0.5009, 0.8447], ["O", 0.0677, 0.7338, 0.7654], ["Sn", 0.3594, 0.7967, 0.8209], ["Sn", 0.6439, 0.3425, 0.6814], ["O", 0.4907, 0.9902, 0.962], ["O", 0.3562, 0.8426, 0.9157], ["Sn", 0.0415, 0.5468, 0.6956], ["N", 0.9312, 0.4838, 0.9608], ["O", 0.7542, 0.7022, 0.8295], ["O", 0.537, 0.8324, 0.8404], ["O", 0.5072, 0.1658, 0.9206], ["N", 0.8932, 0.0519, 0.8109], ["N", 0.0237, 0.6655, 0.6654], ["N", 0.5766, 0.7723, 0.7186], ["Sn", 0.8464, 0.0514, 0.8909], ["O", 0.1723, 0.0237, 0.8018], ["O", 0.8767, 0.5226, 0.7223], ["Sn", 0.1454, 0.5776, 0.7612], ["O", 0.5052, 0.1692, 0.6587], ["O", 0.8458, 0.3501, 0.9109], ["O", 0.3945, 0.3773, 0.8642], ["O", 0.6434, 0.3094, 0.6114], ["N", 0.0264, 0.2073, 0.9102], ["O", 0.9665, 0.3431, 0.7018], ["Sn", 0.5402, 0.7532, 0.879], ["Sn", 0.6711, 0.66, 0.944], ["N", 0.1524, 0.5018, 0.6613], ["N", 0.8149, 0.1763, 0.9567], ["Sn", 0.6549, 0.1683, 0.6335], ["O", 0.3141, 0.333, 0.9138], ["N", 0.5058, 0.4915, 0.9607], ["O", 0.9893, 0.0218, 0.9621], ["N", 0.6748, 0.5326, 0.6732], ["N", 0.0521, 0.4445, 0.8653], ["O", 0.5804, 0.3453, 0.8207], ["O", 0.639, 0.9276, 0.9045], ["O", 0.4396, 0.3247, 0.7267], ["O", 0.6656, 0.8546, 0.6132], ["Hf", 0.4082, 0.1596, 0.8079], ["O", 0.796, 0.3226, 0.6585], ["Sn", 0.4943, 0.8262, 0.6367], ["Sn", 0.7158, 0.8558, 0.8199], ["Sn", 0.9846, 0.3376, 0.6425], ["O", 0.1615, 0.0085, 0.662], ["O", 0.0284, 0.8851, 0.8522], ["Sn", 0.1923, 0.9126, 0.8748], ["Sn", 0.157, 0.1588, 0.6407], ["Hf", 0.8477, 0.743, 0.8755], ["N", 0.6348, 0.2143, 0.7121], ["Hf", 0.2135, 0.3716, 0.8821], ["N", 0.266, 0.6306, 0.7961], ["N", 0.0605, 0.7244, 0.8988], ["O", 0.3986, 0.9763, 0.8079]]}, "structure_after_r2scan": {"lattice_angstrom": [[9.567, 5.524, 0.0], [-9.567, 5.524, 0.0], [0.0, 0.0, 48.662]], "sites_fractional": [["Ga", 0.9977, 0.4978, 0.5759], ["Ga", 0.1678, 0.8333, 0.5774], ["Ga", 0.0005, 0.9988, 0.5769], ["Ga", 0.167, 0.333, 0.5765], ["Ga", 0.3311, 0.663, 0.5768], ["Ga", 0.3334, 0.165, 0.5777], ["Ga", 0.4991, 0.4988, 0.5775], ["Ga", 0.6667, 0.8309, 0.5754], ["Ga", 0.4977, 0.9972, 0.5747], ["Ga", 0.6658, 0.3322, 0.5765], ["Ga", 0.8345, 0.6651, 0.5775], ["Ga", 0.8347, 0.1663, 0.5748], ["N", 0.1651, 0.6663, 0.5635], ["N", 0.3327, 0.9994, 0.5633], ["N", 0.167, 0.166, 0.564], ["N", 0.3317, 0.4977, 0.563], ["N", 0.4992, 0.8309, 0.5631], ["N", 0.498, 0.3313, 0.5639], ["N", 0.6674, 0.6647, 0.5638], ["N", 0.8344, 0.9989, 0.5633], ["N", 0.6664, 0.1633, 0.5629], ["N", 0.8323, 0.4985, 0.5632], ["N", 0.0021, 0.834, 0.564], ["N", 0.0006, 0.3321, 0.563], ["Ga", 0.1667, 0.667, 0.5235], ["Ga", 0.3327, 0.0, 0.5233], ["Ga", 0.167, 0.1668, 0.5237], ["Ga", 0.3333, 0.4997, 0.5234], ["Ga", 0.4996, 0.8326, 0.5231], ["Ga", 0.4994, 0.3331, 0.5238], ["Ga", 0.6667, 0.6657, 0.5236], ["Ga", 0.8338, 0.9998, 0.5231], ["Ga", 0.6666, 0.1666, 0.523], ["Ga", 0.8332, 0.5001, 0.5234], ["Ga", 0.0004, 0.8333, 0.5238], ["Ga", 0.0008, 0.3337, 0.523], ["N", 0.0, 0.5, 0.5101], ["N", 0.1667, 0.8333, 0.5101], ["N", 0.0, 0.0, 0.5101], ["N", 0.1667, 0.3333, 0.5101], ["N", 0.3333, 0.6667, 0.5101], ["N", 0.3333, 0.1667, 0.5101], ["N", 0.5, 0.5, 0.5101], ["N", 0.6667, 0.8333, 0.5101], ["N", 0.5, 0.0, 0.5101], ["N", 0.6667, 0.3333, 0.5101], ["N", 0.8333, 0.6667, 0.5101], ["N", 0.8333, 0.1667, 0.5101], ["Ga", 0.0, 0.5, 0.4698], ["Ga", 0.1667, 0.8333, 0.4698], ["Ga", 0.0, 0.0, 0.4698], ["Ga", 0.1667, 0.3333, 0.4698], ["Ga", 0.3333, 0.6667, 0.4698], ["Ga", 0.3333, 0.1667, 0.4698], ["Ga", 0.5, 0.5, 0.4698], ["Ga", 0.6667, 0.8333, 0.4698], ["Ga", 0.5, 0.0, 0.4698], ["Ga", 0.6667, 0.3333, 0.4698], ["Ga", 0.8333, 0.6667, 0.4698], ["Ga", 0.8333, 0.1667, 0.4698], ["N", 0.1667, 0.6667, 0.4567], ["N", 0.3333, 1.0, 0.4567], ["N", 0.1667, 0.1667, 0.4567], ["N", 0.3333, 0.5, 0.4567], ["N", 0.5, 0.8333, 0.4567], ["N", 0.5, 0.3333, 0.4567], ["N", 0.6667, 0.6667, 0.4567], ["N", 0.8333, 1.0, 0.4567], ["N", 0.6667, 0.1667, 0.4567], ["N", 0.8333, 0.5, 0.4567], ["N", 0.0, 0.8333, 0.4567], ["N", 1.0, 0.3333, 0.4567], ["Ga", 0.1667, 0.6667, 0.4165], ["Ga", 0.3333, 1.0, 0.4165], ["Ga", 0.1667, 0.1667, 0.4165], ["Ga", 0.3333, 0.5, 0.4165], ["Ga", 0.5, 0.8333, 0.4165], ["Ga", 0.5, 0.3333, 0.4165], ["Ga", 0.6667, 0.6667, 0.4165], ["Ga", 0.8333, 1.0, 0.4165], ["Ga", 0.6667, 0.1667, 0.4165], ["Ga", 0.8333, 0.5, 0.4165], ["Ga", 0.0, 0.8333, 0.4165], ["Ga", 1.0, 0.3333, 0.4165], ["N", 0.0, 0.5, 0.4033], ["N", 0.1667, 0.8333, 0.4033], ["N", 0.0, 0.0, 0.4033], ["N", 0.1667, 0.3333, 0.4033], ["N", 0.3333, 0.6667, 0.4033], ["N", 0.3333, 0.1667, 0.4033], ["N", 0.5, 0.5, 0.4033], ["N", 0.6667, 0.8333, 0.4033], ["N", 0.5, 0.0, 0.4033], ["N", 0.6667, 0.3333, 0.4033], ["N", 0.8333, 0.6667, 0.4033], ["N", 0.8333, 0.1667, 0.4033], ["Ga", 0.0, 0.5, 0.3631], ["Ga", 0.1667, 0.8333, 0.3631], ["Ga", 0.0, 0.0, 0.3631], ["Ga", 0.1667, 0.3333, 0.3631], ["Ga", 0.3333, 0.6667, 0.3631], ["Ga", 0.3333, 0.1667, 0.3631], ["Ga", 0.5, 0.5, 0.3631], ["Ga", 0.6667, 0.8333, 0.3631], ["Ga", 0.5, 0.0, 0.3631], ["Ga", 0.6667, 0.3333, 0.3631], ["Ga", 0.8333, 0.6667, 0.3631], ["Ga", 0.8333, 0.1667, 0.3631], ["N", 0.1667, 0.6667, 0.3499], ["N", 0.3333, 1.0, 0.3499], ["N", 0.1667, 0.1667, 0.3499], ["N", 0.3333, 0.5, 0.3499], ["N", 0.5, 0.8333, 0.3499], ["N", 0.5, 0.3333, 0.3499], ["N", 0.6667, 0.6667, 0.3499], ["N", 0.8333, 1.0, 0.3499], ["N", 0.6667, 0.1667, 0.3499], ["N", 0.8333, 0.5, 0.3499], ["N", 0.0, 0.8333, 0.3499], ["N", 1.0, 0.3333, 0.3499], ["H", 0.3333, 1.0, 0.329], ["H", 0.1667, 0.1667, 0.329], ["H", 0.3333, 0.5, 0.329], ["H", 0.5, 0.8333, 0.329], ["H", 0.6667, 0.6667, 0.329], ["H", 0.6667, 0.1667, 0.329], ["H", 0.8333, 0.5, 0.329], ["H", 0.0, 0.8333, 0.329], ["H", 1.0, 0.3333, 0.329], ["Ga", 0.9938, 0.4987, 0.0], ["Ga", 0.1628, 0.8312, 0.999], ["Ga", 0.0029, 0.005, 0.9997], ["Ga", 0.1637, 0.3342, 0.0017], ["Ga", 0.3353, 0.6665, 0.9999], ["Ga", 0.332, 0.1633, 0.9993], ["Ga", 0.5, 0.4978, 0.9997], ["Ga", 0.6689, 0.8351, 0.0002], ["Ga", 0.5004, 0.0011, 0.0017], ["Ga", 0.6802, 0.3505, 0.9995], ["Ga", 0.8367, 0.6746, 0.0031], ["Ga", 0.8265, 0.164, 0.9968], ["N", 0.1659, 0.6649, 0.0118], ["N", 0.3308, 0.9952, 0.0131], ["N", 0.1697, 0.1707, 0.0133], ["N", 0.3338, 0.5, 0.0134], ["N", 0.5016, 0.8342, 0.0132], ["N", 0.5027, 0.3313, 0.0122], ["N", 0.6653, 0.6676, 0.0136], ["N", 0.8329, 0.0027, 0.0126], ["N", 0.6663, 0.1723, 0.0124], ["N", 0.8386, 0.5102, 0.0157], ["N", 0.0051, 0.8406, 0.0138], ["N", 0.994, 0.3311, 0.0128], ["Ga", 0.1663, 0.6664, 0.0527], ["Ga", 0.3326, 0.9992, 0.0532], ["Ga", 0.1671, 0.167, 0.0533], ["Ga", 0.3336, 0.5, 0.0534], ["Ga", 0.5004, 0.8333, 0.0534], ["Ga", 0.5006, 0.3326, 0.0527], ["Ga", 0.666, 0.6667, 0.0536], ["Ga", 0.8334, 0.0011, 0.0528], ["Ga", 0.6675, 0.1681, 0.0528], ["Ga", 0.8339, 0.5009, 0.0546], ["Ga", 0.0015, 0.835, 0.0536], ["Ga", 0.9983, 0.3325, 0.053], ["N", 0.0, 0.5, 0.0665], ["N", 0.1667, 0.8333, 0.0665], ["N", 0.0, 0.0, 0.0665], ["N", 0.1667, 0.3333, 0.0665], ["N", 0.3333, 0.6667, 0.0665], ["N", 0.3333, 0.1667, 0.0665], ["N", 0.5, 0.5, 0.0665], ["N", 0.6667, 0.8333, 0.0665], ["N", 0.5, 0.0, 0.0665], ["N", 0.6667, 0.3333, 0.0665], ["N", 0.8333, 0.6667, 0.0665], ["N", 0.8333, 0.1667, 0.0665], ["Ga", 0.0, 0.5, 0.1067], ["Ga", 0.1667, 0.8333, 0.1067], ["Ga", 0.0, 0.0, 0.1067], ["Ga", 0.1667, 0.3333, 0.1067], ["Ga", 0.3333, 0.6667, 0.1067], ["Ga", 0.3333, 0.1667, 0.1067], ["Ga", 0.5, 0.5, 0.1067], ["Ga", 0.6667, 0.8333, 0.1067], ["Ga", 0.5, 0.0, 0.1067], ["Ga", 0.6667, 0.3333, 0.1067], ["Ga", 0.8333, 0.6667, 0.1067], ["Ga", 0.8333, 0.1667, 0.1067], ["N", 0.1667, 0.6667, 0.1199], ["N", 0.3333, 1.0, 0.1199], ["N", 0.1667, 0.1667, 0.1199], ["N", 0.3333, 0.5, 0.1199], ["N", 0.5, 0.8333, 0.1199], ["N", 0.5, 0.3333, 0.1199], ["N", 0.6667, 0.6667, 0.1199], ["N", 0.8333, 1.0, 0.1199], ["N", 0.6667, 0.1667, 0.1199], ["N", 0.8333, 0.5, 0.1199], ["N", 0.0, 0.8333, 0.1199], ["N", 1.0, 0.3333, 0.1199], ["Ga", 0.1667, 0.6667, 0.1601], ["Ga", 0.3333, 1.0, 0.1601], ["Ga", 0.1667, 0.1667, 0.1601], ["Ga", 0.3333, 0.5, 0.1601], ["Ga", 0.5, 0.8333, 0.1601], ["Ga", 0.5, 0.3333, 0.1601], ["Ga", 0.6667, 0.6667, 0.1601], ["Ga", 0.8333, 1.0, 0.1601], ["Ga", 0.6667, 0.1667, 0.1601], ["Ga", 0.8333, 0.5, 0.1601], ["Ga", 0.0, 0.8333, 0.1601], ["Ga", 1.0, 0.3333, 0.1601], ["N", 0.0, 0.5, 0.1733], ["N", 0.1667, 0.8333, 0.1733], ["N", 0.0, 0.0, 0.1733], ["N", 0.1667, 0.3333, 0.1733], ["N", 0.3333, 0.6667, 0.1733], ["N", 0.3333, 0.1667, 0.1733], ["N", 0.5, 0.5, 0.1733], ["N", 0.6667, 0.8333, 0.1733], ["N", 0.5, 0.0, 0.1733], ["N", 0.6667, 0.3333, 0.1733], ["N", 0.8333, 0.6667, 0.1733], ["N", 0.8333, 0.1667, 0.1733], ["Ga", 0.0, 0.5, 0.2135], ["Ga", 0.1667, 0.8333, 0.2135], ["Ga", 0.0, 0.0, 0.2135], ["Ga", 0.1667, 0.3333, 0.2135], ["Ga", 0.3333, 0.6667, 0.2135], ["Ga", 0.3333, 0.1667, 0.2135], ["Ga", 0.5, 0.5, 0.2135], ["Ga", 0.6667, 0.8333, 0.2135], ["Ga", 0.5, 0.0, 0.2135], ["Ga", 0.6667, 0.3333, 0.2135], ["Ga", 0.8333, 0.6667, 0.2135], ["Ga", 0.8333, 0.1667, 0.2135], ["N", 0.1667, 0.6667, 0.2266], ["N", 0.3333, 1.0, 0.2266], ["N", 0.1667, 0.1667, 0.2266], ["N", 0.3333, 0.5, 0.2266], ["N", 0.5, 0.8333, 0.2266], ["N", 0.5, 0.3333, 0.2266], ["N", 0.6667, 0.6667, 0.2266], ["N", 0.8333, 1.0, 0.2266], ["N", 0.6667, 0.1667, 0.2266], ["N", 0.8333, 0.5, 0.2266], ["N", 0.0, 0.8333, 0.2266], ["N", 1.0, 0.3333, 0.2266], ["H", 0.3333, 1.0, 0.2476], ["H", 0.1667, 0.1667, 0.2476], ["H", 0.3333, 0.5, 0.2476], ["H", 0.5, 0.8333, 0.2476], ["H", 0.6667, 0.6667, 0.2476], ["H", 0.6667, 0.1667, 0.2476], ["H", 0.8333, 0.5, 0.2476], ["H", 0.0, 0.8333, 0.2476], ["H", 1.0, 0.3333, 0.2476], ["O", 0.9138, 0.9032, 0.9046], ["Sn", 0.165, 0.6599, 0.637], ["Sn", 0.3129, 0.456, 0.798], ["O", 0.159, 0.3251, 0.6156], ["Sn", 0.4979, 0.1769, 0.7377], ["Sn", 0.685, 0.2386, 0.94], ["O", 0.1897, 0.834, 0.6158], ["N", 0.2155, 0.6493, 0.7214], ["O", 0.6188, 0.6121, 0.8771], ["Hf", 0.9886, 0.3212, 0.9384], ["Sn", 0.2749, 0.2725, 0.7469], ["O", 0.3012, 0.3181, 0.6616], ["O", 0.8476, 0.7083, 0.9653], ["O", 0.476, 0.54, 0.8212], ["O", 0.3155, 0.0798, 0.8574], ["N", 0.0833, 0.1107, 0.7516], ["O", 0.1135, 0.2993, 0.8072], ["O", 0.4775, 0.4963, 0.6142], ["O", 0.1561, 0.3578, 0.9634], ["Sn", 0.3377, 0.4858, 0.9415], ["Sn", 0.0759, 0.0561, 0.9281], ["O", 0.356, 0.2989, 0.7855], ["Sn", 0.6416, 0.6842, 0.6858], ["Sn", 0.3225, 0.9942, 0.6436], ["O", 0.3539, 0.6649, 0.9618], ["N", 0.5843, 0.2008, 0.7745], ["N", 0.3316, 0.6599, 0.6154], ["O", 0.3129, 0.0542, 0.7572], ["Sn", 0.7533, 0.3678, 0.7911], ["N", 0.3518, 0.8358, 0.663], ["Sn", 0.8293, 0.26, 0.7307], ["N", 0.9429, 0.3582, 0.7684], ["O", 0.2469, 0.772, 0.8548], ["N", 0.061, 0.1664, 0.8606], ["Sn", 0.5072, 0.8346, 0.9387], ["N", 0.822, 0.8269, 0.667], ["Sn", 0.3934, 0.7384, 0.6978], ["O", 0.8116, 0.5363, 0.8599], ["O", 0.6587, 0.822, 0.9612], ["O", 0.7668, 0.8715, 0.8617], ["Sn", 0.8304, 0.9736, 0.6406], ["O", 0.9945, 0.0105, 0.6152], ["O", 0.6151, 0.7968, 0.7833], ["Sn", 0.8683, 0.6181, 0.7563], ["Hf", 0.9608, 0.6541, 0.9391], ["O", 0.1773, 0.4839, 0.9166], ["O", 0.6672, 0.9979, 0.6546], ["Sn", 0.065, 0.0401, 0.8315], ["O", 0.5031, 0.6606, 0.9194], ["O", 0.0123, 0.4902, 0.6136], ["N", 0.4686, 0.662, 0.6663], ["O", 0.2602, 0.4425, 0.7567], ["O", 0.1414, 0.8092, 0.9596], ["O", 0.3358, 0.5917, 0.8735], ["N", 0.7682, 0.4244, 0.9619], ["Sn", 0.0941, 0.9339, 0.7633], ["Sn", 0.9606, 0.1642, 0.775], ["O", 0.2975, 0.1155, 0.9631], ["Sn", 0.719, 0.8655, 0.7478], ["O", 0.7906, 0.6314, 0.9156], ["O", 0.9862, 0.1563, 0.6572], ["O", 0.8256, 0.3299, 0.8261], ["O", 0.7937, 0.1587, 0.8647], ["Hf", 0.4033, 0.2222, 0.8887], ["Sn", 0.3253, 0.9812, 0.9401], ["O", 0.8555, 0.6729, 0.6139], ["N", 0.876, 0.8073, 0.7531], ["O", 0.3026, 0.1309, 0.6154], ["Hf", 0.3425, 0.4849, 0.6407], ["Sn", 0.165, 0.6096, 0.884], ["N", 0.7901, 0.0743, 0.7495], ["O", 0.5958, 0.3134, 0.874], ["O", 0.4929, 0.9944, 0.6142], ["Sn", 0.7965, 0.3518, 0.8696], ["O", 0.8385, 0.1732, 0.6142], ["Sn", 0.8733, 0.6829, 0.6531], ["N", 0.2262, 0.0291, 0.9092], ["Hf", 0.9643, 0.2633, 0.8366], ["Hf", 0.5828, 0.476, 0.8442], ["O", 0.0754, 0.7334, 0.7665], ["Sn", 0.3564, 0.7836, 0.8199], ["Sn", 0.6523, 0.3398, 0.6787], ["O", 0.4906, 0.9839, 0.9626], ["O", 0.358, 0.8448, 0.9165], ["Sn", 0.0485, 0.5346, 0.6945], ["N", 0.9271, 0.476, 0.9616], ["O", 0.748, 0.6792, 0.8298], ["O", 0.5329, 0.814, 0.839], ["O", 0.5031, 0.1615, 0.9212], ["N", 0.8923, 0.0342, 0.8114], ["N", 0.0308, 0.6628, 0.6667], ["N", 0.5746, 0.7554, 0.7185], ["Sn", 0.8531, 0.0411, 0.8877], ["O", 0.1737, 0.013, 0.8024], ["O", 0.8936, 0.5112, 0.7254], ["Sn", 0.1476, 0.5598, 0.7595], ["O", 0.5118, 0.1618, 0.6591], ["O", 0.8393, 0.3391, 0.9103], ["O", 0.3735, 0.3511, 0.8626], ["O", 0.6607, 0.312, 0.613], ["N", 0.0174, 0.1922, 0.9119], ["O", 0.9903, 0.34, 0.7068], ["Sn", 0.5412, 0.7407, 0.8779], ["Sn", 0.6689, 0.6543, 0.9434], ["N", 0.1536, 0.4938, 0.6614], ["N", 0.8112, 0.1724, 0.9577], ["Sn", 0.6627, 0.1615, 0.6334], ["O", 0.3112, 0.3269, 0.9137], ["N", 0.5033, 0.4885, 0.961], ["O", 0.9876, 0.0179, 0.9632], ["N", 0.6952, 0.5361, 0.6758], ["N", 0.0511, 0.4194, 0.8647], ["O", 0.5752, 0.3274, 0.8184], ["O", 0.6392, 0.9173, 0.9033], ["O", 0.4345, 0.3075, 0.7242], ["O", 0.6692, 0.8487, 0.6135], ["Hf", 0.4121, 0.1458, 0.8008], ["O", 0.8069, 0.3128, 0.6598], ["Sn", 0.497, 0.8207, 0.6361], ["Sn", 0.7128, 0.8341, 0.8187], ["Sn", 0.9938, 0.3321, 0.6401], ["O", 0.1753, 0.0084, 0.6634], ["O", 0.0207, 0.8655, 0.8531], ["Sn", 0.1858, 0.894, 0.8761], ["Sn", 0.1618, 0.1523, 0.6412], ["Hf", 0.8388, 0.7203, 0.8748], ["N", 0.6486, 0.2181, 0.7109], ["Hf", 0.2009, 0.3523, 0.8819], ["N", 0.2567, 0.6114, 0.7966], ["N", 0.0585, 0.7058, 0.899], ["O", 0.409, 0.9707, 0.8097]]}, "definitions": "The barrier for holes is the channel's valence edge less the insulator's, and that for electrons is the insulator's conduction edge less the channel's. By our own rule, the glass's valence edge passes over one filled level for every 20 anions, which in oxides usually puts it 0.2 to 0.7 eV under the highest, and with nitrogen can put it further. Its conduction edge passes over up to as many empty levels that are spread over fewer than ten atoms.", "notes_on_the_results": {"known_limit": "Against 12 measured cases on GaN and SiC, ten of this method's conduction edges were within about 0.8 eV, as often high as low. MgO's was about 3 eV too low, and that of an oxide of Al and Ti 1.5 eV too high. So a change in the barrier for electrons between insulators was no better than predicting none. "}, "run_times": ["r²SCAN and HSE06 on the channel's crystal (4 atoms): 11 s on 16 vCPUs (Intel Xeon).", "melt, quench and vibrations of the glass with PET-MAD, 6 runs (110 atoms): 2,010 to 2,147 s each on 4 vCPUs (AMD EPYC).", "r²SCAN relaxation of the glass in the DFT code, 6 runs (110 atoms): 217 to 1,774 s each on 16 vCPUs (AMD EPYC, Intel Xeon).", "levels of the glass in the DFT code, once with HSE06 and twice with dielectric-dependent PBE0, 6 runs (110 atoms): 431 to 950 s each on 16 vCPUs (AMD EPYC, Intel Xeon).", "melt and quench of the insulator on the channel with PET-MAD, 10 runs (299 atoms): 1,138 to 5,496 s each on 16 vCPUs (AMD EPYC, Intel Xeon).", "r²SCAN relaxation of the stack in the DFT code, 10 runs (389 atoms): 470 to 986 s each on 16 vCPUs (AMD EPYC, Intel Xeon)."]}